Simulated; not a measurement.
{"formula": "Sr4As2O", "space_group": "I4/mmm", "property": "point defect", "of": {"defect": "La on Sr's site", "site": ["Sr", "4c", 0, 0.5, 0]}, "method": {"name": "HSE06 supercell at one k-point, with the atoms held where r²SCAN+rVV10 left them after a search in PBEsol, and corrected for its size", "program": "VASP 6.6.1, with our DFT code for the band gap and the permittivities, and pydefect 0.10.1 for the correction"}, "notes": ["Only the nearest neighbours are listed, so longer bonds may be left out.", "A shallow level's depth isn't the hybrid's own, since the model takes its mass and permittivity from the study in r²SCAN.", "The remaining notes are on the crystal's structure and ground state.", "The gap in r²SCAN+rVV10 is typically 20 to 30% too narrow, by our tests."], "caution": "Some of these results are doubtful; see the notes after them.", "values": {"host_band_gap_eV": 1.83, "stable_charges": [1, 0], "transition_levels": [{"charges": "+1/0", "above_valence_band_eV": 1.83, "below_conduction_band_eV": 0.0, "kind": "shallow donor"}]}, "structure": {"cell": {"a": 4.827, "c": 16.284}, "sites": [["Sr", "4c", 0, 0.5, 0], ["Sr", "4e", 0, 0, 0.1731], ["As", "4e", 0, 0, 0.364], ["O", "2a", 0, 0, 0]], "relaxed_in": "r²SCAN+rVV10", "starting_structure": "a calculated one from the Materials Project"}, "ground_state": {"method": "r²SCAN+rVV10", "program": "our DFT code", "energy_above_hull_meV_per_atom": 0, "magnetic_order": "none"}, "notes_on_the_results": {"notes": ["Charges from +1 to −1 were calculated, in a supercell of 56 atoms whose images lie 9.7 Å apart. There, at one mean-value k-point, away from Γ, VASP relaxed nine defect structures with PBEsol, and then, with r²SCAN+rVV10, the best at each charge that the defect held. A relaxation stops, often at its first step in the second functional, once it is predicted to gain under 4 meV more in the first or 8 meV in the second, and that gain is counted. One that runs out of steps may have up to 50 meV left. The size correction (after Kumagai and Oba) uses a static permittivity of 25 to 44 by axis. Of two sites it is on the one that is lowest at a charge of +1, by 0.22 eV in PBEsol. Its other charges were started only there, and on another site its levels may differ.", "VASP then ran HSE06 on two of the defect's structures and on the perfect cell, with the atoms held. Those are the states that were stable in r²SCAN or might become so, with any other spin that lay lowest in PBEsol but that neither of the two could hold, and the hybrid hasn't tested any other charge. The valence-band top is the perfect cell's highest level, moved by r²SCAN's step from its k-point to the true top, and the gap of 1.8 eV is HSE06's by our DFT code.", "As the Fermi level rises through the gap, the defect's charge goes from +1 to 0. (+1/0) is shallow: no deeper state of its electron was found, and a hydrogen-like model with a calculated band mass of 0.3 free-electron masses binds it by under 0.01 eV. No negative state was found to be stable in the gap.", "Counting from the valence-band top, the study from r²SCAN+rVV10's energies, in the same gap, has (+1/0) shallow, under 0.01 eV from the conduction-band bottom by a hydrogen-like model.", "At a charge of +1, it has 2 O at 2.34 Å and 4 As at 3.21 Å, where Sr had 2 O at 2.41 Å and 4 As at 3.28 Å.", "Where La has a partly filled d or f shell, its levels are less sure, since its structures and spins come from semilocal functionals, and a hybrid too can misplace such a shell. At a charge of −1 the extra electrons spread widely from each of the search's usual starting structures that settled in PBEsol, whose conduction band lies too low. So two distorted starting structures were relaxed again at a k-point where that band lies 0.29 eV higher. None gave a settled structure with those electrons localised in the gap. A DX centre isn't ruled out."], "on_the_method": {"known_error": "Twenty donors' levels were 0.13 eV from measured ones on average, but the eight deeper than 0.1 eV were 0.3 off and the worst 1.2."}}, "run_times": {"this_property": ["Our DFT code, r²SCAN single point, 2 runs (7 atoms): 6 s (75 k-points) and 7 s (243 k-points) on 4 vCPUs (AMD EPYC).", "Our DFT code, r²SCAN single point with band energies, 2 runs (7 atoms, 75 k-points): 6 s (bands at 6 k-points) and 13 s (bands at 39 k-points) on 4 vCPUs (AMD EPYC).", "Our DFT code, HSE06 single point with band energies (7 atoms, 75 k-points, bands at 1 k-point): 24 s on 16 vCPUs (AMD EPYC).", "Our DFT code, r²SCAN single point with band energies (7 atoms, 147 k-points, bands at 4 k-points): 8 s on 4 vCPUs (AMD EPYC).", "Our DFT code, r²SCAN DFPT Γ-point phonons, permittivity and Born charges with their ground state (7 atoms, 72 k-points, further k-points of its own for the field's response): 18 s on 16 vCPUs (AMD EPYC).", "Our DFT code, r²SCAN DFPT Γ-point phonons with their ground state (7 atoms, 392 k-points): 32 s on 16 vCPUs (AMD EPYC).", "pydefect, finite-size charge corrections, 15 runs: 2 to 5 s each on 4 vCPUs (AMD EPYC), summing to 44 s.", "Its runs, timed or not, include those on the perfect crystal, and the semilocal search for the defect's structures."]}}